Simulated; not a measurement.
{"formula": "ZnCr2O(PO4)2", "space_group": "Pnma", "property": "electric field gradients and quadrupole couplings", "method": {"name": "r²SCAN+U (U = 1 eV on Cr)", "program": "dft", "known_error": "In our tests on 74 crystals, none a known magnet or with a U, 83 quadrupole couplings lay typically 10% from the measured ones, but small ones can be far off, and in four salts with nearly degenerate d orbitals Fe's Mössbauer splittings were mostly 1.6 to 3 times too large."}, "notes": ["The gradients are for atoms at rest. Vzz is the tensor's principal value of largest size. A coupling is the size of eQVzz/h, for the isotope's tabulated quadrupole moment Q (Stone, IAEA, INDC(NDS)-0833, 2021). A site's number counts its element's sites in the structure's order.", "The gradients are those of the magnetic state, whose order, uneven filling of the orbitals or slight distortion can give a site a gradient or an asymmetry that the structure's symmetry forbids. Where it makes a site's atoms differ, the largest is given. An NQR line leaves out the hyperfine field of that order, which would split it.", "The remaining notes are on the crystal's structure and ground state.", "In our tests on oxides, the gap in r²SCAN with a U missed measured ones by 0.5 eV on average, and was about as often too wide as too narrow.", "r²SCAN+U can choose the wrong magnetic order, or give one to a crystal that really has none."], "caution": "Some of these results are doubtful; see the notes after them.", "values": {"sites": {"Zn": {"Vzz_1e21_V_per_m2": 1.26, "asymmetry": 0.01, "Vzz_axis": "at 55° to its shortest bond (to O)", "isotope": "67Zn", "quadrupole_coupling_size_MHz": 3.71, "highest_NQR_line_MHz": 1.11}, "Cr1": {"Vzz_1e21_V_per_m2": -6.05, "asymmetry": 0.39, "isotope": "53Cr", "quadrupole_coupling_size_MHz": 21.9, "highest_NQR_line_MHz": 11.2}, "Cr2": {"Vzz_1e21_V_per_m2": -1.03, "asymmetry": 0.99, "isotope": "53Cr", "quadrupole_coupling_size_MHz": 3.72, "highest_NQR_line_MHz": 2.14}, "P1": {"Vzz_1e21_V_per_m2": 1.78, "asymmetry": 0.84}, "P2": {"Vzz_1e21_V_per_m2": -2.6, "asymmetry": 0.71}, "O1": {"Vzz_1e21_V_per_m2": 10.4, "asymmetry": 0.06, "isotope": "17O", "quadrupole_coupling_size_MHz": 6.45, "highest_NQR_line_MHz": 1.93}, "O2": {"Vzz_1e21_V_per_m2": -6.75, "asymmetry": 0.09, "isotope": "17O", "quadrupole_coupling_size_MHz": 4.18, "highest_NQR_line_MHz": 1.25}, "O3": {"Vzz_1e21_V_per_m2": -8.27, "asymmetry": 0.97, "isotope": "17O", "quadrupole_coupling_size_MHz": 5.12, "highest_NQR_line_MHz": 1.36}, "O4": {"Vzz_1e21_V_per_m2": 9.64, "asymmetry": 0.93, "isotope": "17O", "quadrupole_coupling_size_MHz": 5.97, "highest_NQR_line_MHz": 1.6}, "O5": {"Vzz_1e21_V_per_m2": -9.44, "asymmetry": 0.84, "isotope": "17O", "quadrupole_coupling_size_MHz": 5.84, "highest_NQR_line_MHz": 1.59}, "O6": {"Vzz_1e21_V_per_m2": -8.93, "asymmetry": 0.97, "isotope": "17O", "quadrupole_coupling_size_MHz": 5.53, "highest_NQR_line_MHz": 1.47}, "O7": {"Vzz_1e21_V_per_m2": -8.17, "asymmetry": 0.93, "isotope": "17O", "quadrupole_coupling_size_MHz": 5.06, "highest_NQR_line_MHz": 1.35}}}, "structure": {"cell": {"a": 13.913, "b": 6.192, "c": 7.206}, "sites": [["Zn", "4c", 0.2195, 0.25, 0.0669], ["Cr", "4a", 0, 0, 0], ["Cr", "4c", 0.1234, 0.25, 0.6413], ["P", "4c", 0.3081, 0.25, 0.6124], ["P", "4c", 0.4261, 0.25, 0.1343], ["O", "4c", 0.0034, 0.25, 0.5085], ["O", "4c", 0.0549, 0.25, 0.8705], ["O", "4c", 0.2354, 0.25, 0.4533], ["O", "4c", 0.2452, 0.25, 0.7906], ["O", "4c", 0.4724, 0.25, 0.3316], ["O", "8d", 0.132, 0.5379, 0.1109], ["O", "8d", 0.1442, 0.5606, 0.6217]], "relaxed_in": "r²SCAN+U (U = 1 eV on Cr)", "starting_structure": "a calculated one from the Materials Project"}, "ground_state": {"method": "r²SCAN+U", "program": "dft", "energy_above_hull_meV_per_atom": 49, "magnetic_order": "ferromagnetic", "kind_of_order_is_decided_in_this_method": false}, "notes_on_the_results": {"notes": ["Among the atoms of Zn, Vzz lies along 2 different directions.", "Where the asymmetry is near 1, Vzz's sign and axis say little.", "The remaining notes are on the crystal's structure and ground state.", "The magnetic order is undecided, since the lowest states are too close to rank with confidence."]}, "run_times": {"this_property": ["r²SCAN+U single point with electric field gradients (56 atoms, 64 k-points, spin-polarised): 69 s on 16 vCPUs (AMD EPYC)."]}}